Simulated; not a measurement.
{"formula": "Sb2SeS2", "space_group": "R-3m", "property": "surface energy and band edges", "of": {"face": "(1 0 -1 4)", "termination": "S, with Sb at 1.63 Å, S at 3.07 Å, Se at 3.49 Å and Sb at 4.70 Å beneath it as cut"}, "method": {"name": "r²SCAN+rVV10 on a slab", "program": "dft"}, "notes": ["The cut isn't flat, but goes round some atoms.", "The cut breaks 4.9 Sb–S (2.67 Å) and 4.9 Sb–Se (2.98 Å) bonds per nm², for the two new faces together.", "The slab is bare and stoichiometric. A learned potential (PET-OMat) chose its cut and starting positions, from which r²SCAN+rVV10 relaxed it.", "The values leave out spin–orbit coupling.", "The remaining notes are on the crystal's structure and ground state.", "Without spin–orbit coupling, a narrow gap in r²SCAN+rVV10 of a compound of Sb, Te, Hg or Tl can be too wide as well as too narrow.", "With spin–orbit coupling a gap in r²SCAN+rVV10 is usually too narrow, so it needn't be nearer the real one than the gap without."], "caution": "Some of these results are doubtful; see the notes after them.", "structure": {"cell": {"a": 3.938, "c": 28.288}, "sites": [["Sb", "6c", 0, 0, 0.4013], ["Se", "3a", 0, 0, 0], ["S", "6c", 0, 0, 0.2158]], "relaxed_in": "r²SCAN+rVV10", "starting_structure": "a calculated one from the Open Quantum Materials Database", "slab": {"atoms": 25, "thickness_A": 15.4, "surface_cell": {"a": 3.94, "b": 10.47, "gamma": 90.0}}}, "values": {"surface_energy_J_per_m2": null, "ionisation_energy_eV": null, "electron_affinity_eV": null}, "ground_state": {"method": "r²SCAN+rVV10", "program": "dft", "energy_above_hull_meV_per_atom": 76, "magnetic_order": "none"}, "notes_on_the_results": {"notes": ["More than 3.5 Å below the face, neighbouring atoms move 0.8 Å against each other as the slab relaxes, so it may no longer be a piece of this crystal. So its figures are unreliable, and none is given as a value."], "on_the_method": {"known_error": "None applies, since it gives no value."}}, "run_times": {"this_property": ["The learned potential PET-OMat, first guess at the structure, which DFT may not use (5 atoms): 10 s on 4 vCPUs (AMD EPYC).", "The learned potential PET-OMat, screening and relaxations of candidate slabs, 3 runs (at most 128 atoms): from 55 s (1 face) to 2.2 min (14 faces) on 16 vCPUs (AMD EPYC), summing to 5.1 min.", "r²SCAN+rVV10 relaxation in a fixed cell (10 atoms, 36 k-points, cell with vacuum, 5 steps): 12 s on 4 vCPUs (AMD EPYC).", "r²SCAN+rVV10 relaxation in a fixed cell, 6 runs (cell with vacuum): from 8 s (15 atoms, 36 k-points, 2 steps) to 56 s (25 atoms, 18 k-points, 10 steps) on 16 vCPUs (AMD EPYC), summing to 4.0 min.", "r²SCAN+rVV10 single point, 7 runs: from 7 s (10 atoms, 25 k-points, cell with vacuum) to 23 s (25 atoms, 10 k-points, cell with vacuum) on 4 vCPUs (AMD EPYC), summing to 97 s.", "r²SCAN+rVV10 single point, 5 runs (24 k-points, cell with vacuum): from 15 s (25 atoms) to 27 s (35 atoms) on 16 vCPUs (AMD EPYC), summing to 1.7 min.", "r²SCAN+rVV10 single point with band energies, 3 runs (cell with vacuum): from 8 s (15 atoms, 64 k-points, bands at 16 k-points) to 57 s (35 atoms, 24 k-points, bands at 24 k-points) on 16 vCPUs (AMD EPYC), summing to 1.7 min.", "r²SCAN+rVV10 single point with band energies, 2 runs (5 atoms, bands at 1 k-point): 4 s (121 k-points) and 5 s (169 k-points) on 4 vCPUs (AMD EPYC).", "HSE06 single point with band energies (5 atoms, 121 k-points, bands at 5 k-points): 15 s on 16 vCPUs (AMD EPYC).", "HSE06 single point, 2 runs (cell with vacuum): 24 s (10 atoms, 25 k-points) and 56 s (25 atoms, 10 k-points) on 16 vCPUs (AMD EPYC).", "Together these used 3.9 vCPU-hours.", "These runs were for 4 cuts of its faces together."]}}